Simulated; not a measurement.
{"material": "amorphous SiO₂/largely crystalline HfO₂ with an oxide layer of Th, at 3.6×10¹⁴ cations/cm²", "family": "thinner and thicker dipole layers between amorphous silica and largely crystalline hafnia", "design": {"dopant": "Th", "codopant": null, "share": 50, "cations": 4}, "added_cations_1e14_per_cm2": {"Th": 3.63}, "method": "Learned potentials made this structure. NEP89 quenched the two films, and PET-MAD relaxed them, and then, with every mass set to 25 u, melted the middle of the stack at 5000 K, held it at 3200 K for 4.5 ps, cooled it to 1400 K in 9 ps and then to 100 K, and relaxed it. r²SCAN at 500 eV (PAW, Γ point, dipole correction) then relaxed it for up to 12 steps, towards 0.12 eV/Å. Atoms tagged 0 stayed where the potentials put them, and those tagged 2 moved as one body. The undoped stacks' and crystalline oxides' values were calculated beforehand in the DFT code, with the same PAW files. A threshold shift is the vacuum step of a blank, which is the same stack with a layer of HfO₂, less this stack's. The blank's layer has as many cations as this one. What HSE06 adds to the blank is taken from a blank with eight. No cell was tested for whether bonds still join the silica to the hafnia.", "check_against_measurements": "At this dose the method failed its check. With La, Al and Y, mean shifts from the blank were 0.165 V off, where predicting no shift gives 0.166, though the three came out in the measured order. From the stack with no layer, which wasn't the check's zero, they were 0.05 V off. The measured values were interpolated or scaled from other doses, and the other elements and quantities are unchecked at this one. No measured shift was compared for Th.", "limits": "There is no silicon channel, gate metal or fixed charge, and the layer was put at the interface by hand. The potentials have no explicit long-range electrostatics. PET-MAD's energies favour large dipoles more than r²SCAN's do, so it probably exaggerates differences between layers. The slab's free faces can set its gap. The melt's height is fixed by an assumed volume for each oxide, which the added thickness mostly repeats.", "note": "This is one small glass. Its step scatters from glass to glass by 0.6 to 1.2 V, depending on the layer, so only the mean of many is a prediction. A state's shares are as the DFT code divides it among the atoms, and another division would give other shares.", "zero_of_the_shifts": "The blank only adds HfO₂ to HfO₂, which should shift nothing, yet its vacuum step lies 0.21 ± 0.05 V from that of the stack with no layer, for an unknown cause. So the zero of these shifts is unsure by about that much, and those from the blank were mostly more negative than the measured ones.", "threshold_shift_of_all_cells_V": {"mean": -0.391, "standard_error": 0.071, "cells": 128, "mean_from_the_stack_with_no_layer": -0.178}, "r2SCAN": {"vacuum_step_hafnia_less_silica_eV": -1.094, "slab_gap_eV": 4.39, "highest_filled_state_shares": {"Si": 0.01, "O": 0.94, "Hf": 0.04, "Th": 0.01}, "lowest_empty_state_shares": {"Si": 0.0, "O": 0.4, "Hf": 0.6, "Th": 0.0}, "threshold_shift_V": -0.73, "largest_force_left_eV_per_angstrom": 0.059, "dopants": {"Th": {"effective_coordination_number": 5.82, "oxygen_bond_angstrom": 2.347, "share_of_its_oxygens_on_Si": 0.37, "share_of_its_oxygens_on_Hf": 0.63}}, "Si_O_Si_bridges": 44, "oxygens_on_one_Si": 8, "O_O_bonds": 0}, "structure_from_the_learned_potentials": {"cell_angstrom": [10.5, 10.5, 28.0], "elements": "Si O Si O O O O O O Si O O Si O O O Si O O O Si O O O Si O O O O O Si O Si Si Si Si Si Si O O O O O Si Si O O O Si O O Si O Si Si O O Si O Si O O O O Si O O O O O Si O O Hf O O O O O O O O Hf Hf O Hf O O Hf O O O O O O O O O Hf Hf Hf Hf Hf Hf Hf O Hf O O O O O Hf Hf Hf Hf O O O Hf O O O Hf O O O Hf O O O O O Hf Hf O O O O Hf O Hf O O Th O Th O O O O O Th O Th O", "tags": "001010011000010001111111000001010000111000110110110101100110010001101110211221221112112121212112221212111221111211212211222211222212122112121221111111111111", "positions_angstrom": [[4.132, 8.754, 5.874], [2.688, 8.373, 5.172], [7.619, 8.214, 11.329], [7.721, 10.191, 6.235], [10.092, 6.346, 16.727], [3.812, 10.216, 6.482], [1.936, 1.716, 5.992], [4.112, 2.977, 10.095], [6.824, 6.998, 12.11], [5.612, 3.394, 6.586], [0.353, 2.418, 8.082], [10.269, 0.332, 6.588], [8.254, 7.881, 8.409], [9.344, 2.78, 10.266], [8.756, 3.938, 7.844], [3.432, 5.638, 8.292], [9.342, 2.672, 8.676], [2.198, 1.593, 10.963], [0.35, 1.095, 15.627], [6.672, 2.775, 10.608], [2.746, 8.082, 11.566], [5.658, 5.156, 10.305], [8.171, 2.628, 12.721], [1.436, 6.052, 9.79], [0.407, 1.832, 6.544], [3.043, 1.366, 8.262], [9.001, 9.326, 8.392], [4.945, 4.82, 6.162], [0.233, 7.231, 5.493], [0.111, 6.227, 12.0], [9.237, 6.753, 5.932], [3.071, 8.017, 9.946], [8.638, 3.799, 6.217], [2.546, 6.866, 8.917], [3.883, 5.871, 6.737], [1.753, 7.31, 6.019], [1.495, 5.636, 11.36], [8.139, 3.22, 11.246], [4.475, 0.373, 10.361], [9.83, 2.774, 5.716], [2.514, 5.866, 5.842], [5.71, 3.415, 8.19], [3.549, 2.689, 13.047], [10.432, 7.745, 12.573], [7.04, 8.724, 6.016], [8.118, 4.853, 11.18], [1.233, 8.603, 12.014], [8.46, 1.379, 8.198], [5.536, 3.608, 9.763], [9.032, 8.466, 12.085], [4.424, 7.41, 6.762], [10.28, 6.147, 15.101], [5.634, 8.903, 5.212], [6.66, 5.448, 11.553], [2.117, 2.66, 12.27], [9.16, 6.843, 7.555], [8.917, 5.226, 5.504], [3.403, 1.53, 9.873], [7.927, 7.493, 9.914], [3.354, 1.25, 6.693], [6.888, 8.104, 7.538], [1.773, 4.105, 11.564], [7.098, 3.296, 5.92], [4.581, 2.198, 6.182], [8.854, 0.055, 7.348], [3.983, 8.956, 12.14], [6.551, 9.417, 11.232], [1.863, 7.658, 7.639], [1.316, 5.533, 15.118], [2.712, 6.524, 12.058], [5.092, 10.081, 11.642], [8.114, 7.74, 5.269], [8.985, 1.502, 22.774], [6.807, 1.424, 16.935], [5.578, 2.786, 17.987], [6.176, 1.499, 22.824], [8.986, 5.004, 22.771], [7.782, 8.424, 19.146], [1.246, 3.25, 21.012], [3.741, 8.5, 22.775], [4.933, 5.219, 18.507], [7.853, 4.915, 19.155], [3.022, 6.854, 15.321], [10.28, 10.248, 22.4], [7.352, 6.645, 17.15], [3.828, 3.383, 18.724], [3.736, 1.506, 22.77], [2.349, 6.594, 17.224], [7.614, 1.501, 21.301], [5.38, 10.374, 17.436], [3.777, 6.749, 20.815], [7.917, 10.154, 17.187], [8.992, 8.502, 22.774], [2.697, 8.621, 14.714], [8.009, 3.171, 17.16], [3.733, 5.004, 22.775], [6.175, 5.0, 22.825], [3.771, 3.257, 20.815], [6.59, 4.632, 17.563], [5.03, 6.75, 22.401], [9.204, 10.129, 18.735], [2.365, 5.002, 21.299], [9.282, 3.129, 18.698], [9.135, 6.777, 18.584], [6.452, 8.563, 17.487], [6.496, 3.251, 21.011], [10.283, 6.751, 22.396], [7.926, 1.493, 19.137], [4.518, 7.628, 16.75], [10.326, 5.036, 18.924], [10.488, 1.274, 18.578], [9.022, 3.249, 20.817], [1.199, 4.973, 17.473], [1.414, 1.561, 17.152], [7.613, 5.001, 21.3], [3.753, 10.101, 18.7], [9.025, 10.249, 20.817], [0.927, 5.001, 22.822], [9.111, 5.147, 14.603], [3.756, 6.927, 18.65], [0.926, 1.5, 22.828], [6.182, 8.502, 22.826], [6.5, 10.25, 21.009], [5.026, 3.251, 22.398], [2.515, 4.993, 19.181], [2.774, 0.035, 16.947], [6.501, 6.752, 21.014], [5.033, 10.249, 22.399], [1.249, 10.251, 21.012], [3.776, 10.247, 20.818], [2.571, 3.336, 17.149], [9.026, 6.752, 20.814], [5.316, 0.413, 13.009], [2.368, 8.502, 21.301], [2.362, 1.501, 21.301], [5.117, 1.549, 15.577], [0.826, 2.399, 13.2], [1.252, 6.752, 21.007], [4.583, 6.441, 14.262], [10.276, 3.249, 22.401], [7.591, 1.728, 15.096], [7.618, 8.501, 21.302], [0.933, 8.499, 22.824], [5.113, 8.445, 19.026], [5.749, 2.639, 13.761], [10.28, 7.534, 14.194], [6.655, 6.451, 14.647], [2.889, 1.512, 19.129], [2.564, 8.561, 19.185], [0.06, 3.327, 16.967], [10.216, 8.45, 18.53], [6.332, 8.682, 15.333], [4.38, 9.94, 15.149], [6.186, 4.751, 12.915], [9.654, 2.673, 14.646], [6.143, 4.509, 15.608]]}, "structure_after_r2SCAN": {"cell_angstrom": [10.5, 10.5, 28.0], "elements": "Si O Si O O O O O O Si O O Si O O O Si O O O Si O O O Si O O O O O Si O Si Si Si Si Si Si O O O O O Si Si O O O Si O O Si O Si Si O O Si O Si O O O O Si O O O O O Si O O Hf O O O O O O O O Hf Hf O Hf O O Hf O O O O O O O O O Hf Hf Hf Hf Hf Hf Hf O Hf O O O O O Hf Hf Hf Hf O O O Hf O O O Hf O O O Hf O O O O O Hf Hf O O O O Hf O Hf O O Th O Th O O O O O Th O Th O", "tags": "001010011000010001111111000001010000111000110110110101100110010001101110211221221112112121212112221212111221111211212211222211222212122112121221111111111111", "positions_angstrom": [[4.132, 8.754, 5.874], [2.688, 8.373, 5.172], [7.562, 8.171, 11.313], [7.721, 10.191, 6.235], [9.863, 6.159, 16.637], [3.812, 10.216, 6.482], [1.936, 1.716, 5.992], [4.084, 2.951, 10.111], [6.75, 6.952, 12.075], [5.612, 3.394, 6.586], [0.353, 2.418, 8.082], [10.269, 0.332, 6.588], [8.254, 7.881, 8.409], [9.325, 2.777, 10.266], [8.756, 3.938, 7.844], [3.432, 5.638, 8.292], [9.342, 2.672, 8.676], [2.121, 1.564, 10.915], [0.171, 0.885, 15.515], [6.646, 2.747, 10.555], [2.676, 8.047, 11.58], [5.62, 5.149, 10.236], [8.081, 2.574, 12.684], [1.429, 6.033, 9.77], [0.407, 1.832, 6.544], [3.043, 1.366, 8.262], [9.001, 9.326, 8.392], [4.945, 4.82, 6.162], [0.233, 7.231, 5.493], [0.041, 6.196, 11.948], [9.237, 6.753, 5.932], [3.052, 7.997, 9.967], [8.638, 3.799, 6.217], [2.546, 6.866, 8.917], [3.883, 5.871, 6.737], [1.753, 7.31, 6.019], [1.438, 5.602, 11.335], [8.091, 3.193, 11.221], [4.414, 0.332, 10.344], [9.83, 2.774, 5.716], [2.514, 5.866, 5.842], [5.71, 3.415, 8.19], [3.395, 2.592, 13.05], [10.359, 7.702, 12.549], [7.04, 8.724, 6.016], [8.062, 4.826, 11.175], [1.151, 8.566, 11.975], [8.46, 1.379, 8.198], [5.498, 3.588, 9.749], [8.96, 8.44, 12.081], [4.424, 7.41, 6.762], [10.082, 6.018, 15.009], [5.634, 8.903, 5.212], [6.592, 5.41, 11.507], [1.988, 2.601, 12.238], [9.16, 6.843, 7.555], [8.917, 5.226, 5.504], [3.361, 1.513, 9.873], [7.914, 7.466, 9.903], [3.354, 1.25, 6.693], [6.888, 8.104, 7.538], [1.696, 4.07, 11.557], [7.098, 3.296, 5.92], [4.581, 2.198, 6.182], [8.854, 0.055, 7.348], [3.932, 8.91, 12.147], [6.484, 9.361, 11.185], [1.863, 7.658, 7.639], [1.073, 5.322, 15.015], [2.644, 6.486, 12.067], [5.034, 10.03, 11.611], [8.114, 7.74, 5.269], [8.72, 1.264, 22.664], [6.61, 1.214, 16.854], [5.367, 2.59, 17.922], [5.911, 1.262, 22.715], [8.721, 4.767, 22.662], [7.537, 8.21, 19.046], [0.981, 3.013, 20.903], [3.477, 8.263, 22.666], [4.638, 5.019, 18.278], [7.589, 4.708, 19.062], [2.775, 6.69, 15.227], [10.016, 10.011, 22.291], [7.078, 6.439, 17.049], [3.589, 3.162, 18.607], [3.472, 1.269, 22.66], [2.129, 6.348, 17.114], [7.349, 1.264, 21.192], [5.177, 10.203, 17.403], [3.512, 6.512, 20.706], [7.698, 9.924, 17.084], [8.727, 8.265, 22.665], [2.522, 8.426, 14.486], [7.81, 2.965, 17.095], [3.468, 4.767, 22.666], [5.91, 4.762, 22.716], [3.506, 3.02, 20.706], [6.359, 4.401, 17.472], [4.766, 6.514, 22.291], [8.968, 9.894, 18.638], [2.1, 4.765, 21.19], [9.063, 2.894, 18.611], [8.882, 6.556, 18.485], [6.205, 8.39, 17.408], [6.232, 3.014, 20.902], [10.018, 6.514, 22.287], [7.68, 1.256, 19.029], [4.107, 7.718, 16.692], [10.072, 4.814, 18.814], [10.244, 1.035, 18.47], [8.758, 3.012, 20.708], [0.967, 4.748, 17.374], [1.199, 1.341, 17.061], [7.348, 4.764, 21.191], [3.509, 9.856, 18.577], [8.76, 10.012, 20.707], [0.662, 4.764, 22.713], [8.868, 5.101, 14.472], [3.505, 6.733, 18.548], [0.661, 1.263, 22.719], [5.918, 8.265, 22.717], [6.235, 10.013, 20.899], [4.761, 3.014, 22.289], [2.253, 4.742, 19.078], [2.572, -0.156, 16.814], [6.236, 6.515, 20.905], [4.768, 10.012, 22.29], [0.985, 10.014, 20.903], [3.511, 10.01, 20.708], [2.359, 3.107, 17.026], [8.761, 6.515, 20.705], [5.262, 0.355, 12.967], [2.104, 8.265, 21.191], [2.097, 1.264, 21.192], [4.951, 1.362, 15.516], [0.669, 2.311, 13.118], [0.987, 6.516, 20.897], [4.402, 6.079, 14.445], [10.012, 3.012, 22.292], [7.452, 1.54, 15.033], [7.353, 8.264, 21.192], [0.668, 8.262, 22.714], [4.885, 8.203, 18.964], [5.595, 2.549, 13.751], [10.175, 7.443, 14.164], [6.534, 6.267, 14.597], [2.632, 1.278, 19.012], [2.3, 8.336, 19.081], [-0.153, 3.095, 16.883], [9.972, 8.216, 18.454], [6.102, 8.453, 15.266], [4.151, 9.767, 15.064], [6.047, 4.678, 12.817], [9.49, 2.499, 14.581], [6.096, 4.242, 15.486]]}, "run_times": ["melt and quench of 2 cells with the learned potential PET-MAD, 64 runs (156 atoms): 2,173 to 4,870 s each on 4 vCPUs (AMD EPYC, Intel Xeon).", "r²SCAN relaxation, 128 runs (156 atoms): 116 to 802 s each on 16 vCPUs (AMD EPYC, Intel Xeon).", "HSE06 single point, 4 runs (156 atoms): 356 to 681 s each on 16 vCPUs (AMD EPYC, Intel Xeon)."]}